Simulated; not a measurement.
{"formula": "EuB6", "space_group": "Pm-3m", "property": "relaxed structure and ground state", "method": {"name": "PBE0", "program": "dft", "in_general": "The crystal is relaxed with density functional theory in a plane-wave PAW code, using PBE0, a hybrid functional with a quarter of exact exchange, with spin. DFT starts from a learned potential's guess (PET-MAD or PET-OMat) where that lies near the starting structure, and from the starting structure too where the guess goes far. A few collinear magnetic orders are tried wherever a moment survives, and the relaxation keeps the starting symmetry unless such an order lowers it. All this is at 0 K, for perfectly ordered crystals, without zero-point energy, spin–orbit coupling, a Hubbard U or long-range dispersion forces. Here r²SCAN relaxes each crystal first and searches its magnetic orders. PBE0 then relaxes it again on a coarser k-mesh, and its energy is corrected to the usual mesh by the change that r²SCAN shows between the two. In HSE06, where we tested it, that leaves an error of about 2 meV per atom in an insulator, and up to 20 in a metal. Where both functionals give a crystal no moments and a gap of over 0.15 eV, and r²SCAN shows that the coarser mesh displaces its structure, that is corrected in the same way."}, "notes": ["Eu's 4f electrons are in the valence. Functionals often place such levels poorly, and we haven't tested PBE0 on them."], "caution": "Some of these results are doubtful; see the notes after them.", "structure": {"cell": {"a": 4.167}, "sites": [["Eu", "1a", 0, 0, 0], ["B", "6f", 0.2032, 0.5, 0.5]], "relaxed_in": "PBE0", "starting_structure": "a measured one from the Crystallography Open Database", "before_relaxation": {"space_group": "Pm-3m", "cell": {"a": 4.19}, "sites": [["Eu", "1a", 0, 0, 0], ["B", "6f", 0.2043, 0.5, 0.5]]}}, "values": {"volume_Å3_per_atom": 10.34, "density_g_per_cm3": 4.97, "formation_energy_eV_per_atom": -0.489, "band_gap_eV": 0.0, "magnetic_order": "ferromagnetic", "net_spin_moment_μB_per_formula_unit": 7.0, "largest_atomic_spin_moment_μB": 6.88}, "measured": ["Measured at an unlisted temperature: a = 4.190 Å (Tarascon et al., Solid State Communications, 1981; COD 1008905). The relaxed volume is 1.6% smaller. In the measured cell, the relaxed fractional coordinates put every atom within 0.01 Å of its measured place."], "notes_on_the_results": {"notes": ["Relaxed EuB₆: space group Pm-3m, 7 atoms in the primitive cell, 10.34 Å³ per atom, 4.97 g/cm³", "Neighbours: Eu has 24 B at 3.07 Å. B has 5 B (1 at 1.69 and 4 at 1.75 Å) and 4 Eu at 3.07 Å.", "Formation energy: −0.489 eV per atom, from distorted bcc Eu (space group Cmme, antiferromagnetic in the lowest state that our search found in PBE0) and α-rhombohedral B (space group R-3m).", "Magnetism: ferromagnetic, with a net moment of 7.00 μB per formula unit (μ₀M = 1.127 T). The moments within atomic spheres, whose radii are about 0.4 of each atom's shortest bond and so grow with it, are Eu 6.88 μB. r²SCAN searched the magnetic orders from four collinear starts, and its best with opposed spins was then relaxed in PBE0 too. In PBE0 that lies 5.6 meV per Eu above parallel spins. In r²SCAN itself, the best order with opposed spins lies 3.8 meV per Eu above parallel spins.", "PBE0 began from r²SCAN's result, and ran on a coarser k-mesh. r²SCAN makes this crystal a metal, unlike PBE0, so it can't correct the energy for that mesh, which may leave it off by a few meV per atom.", "r²SCAN had relaxed the crystal to 10.23 Å³ per atom.", "Band gap (PBE0): none, or under 0.05 eV. The band edges aren't followed once the gap has closed, so how far the bands overlap or have crossed is unknown."]}, "run_times": {"this_calculation": ["r²SCAN single point, 10 runs (spin-polarised): from 2 s (7 atoms, 128 k-points) to 24 s (14 atoms, 128 k-points) on 4 vCPUs, summing to 1.7 min.", "r²SCAN single point, 2 runs (14 atoms, spin-polarised): 23 s (686 k-points) and 23 s (588 k-points) on 16 vCPUs (Intel Xeon).", "r²SCAN relaxation (7 atoms, 9×9×9 k-mesh, spin-polarised, 5 steps): 14 s on 4 vCPUs (AMD EPYC).", "PBE0 single point, 6 runs (spin-polarised): from 11 s (7 atoms, 256 k-points) to 92 s (14 atoms, 128 k-points) on 16 vCPUs (AMD EPYC), summing to 4.3 min.", "PBEsol+U single point, 6 runs (spin-polarised): from 1 s (7 atoms, 32 k-points) to 3 s (14 atoms, 16 k-points) on 4 vCPUs, summing to 11 s.", "PBEsol+U search for the lowest filling of the orbitals, 3 runs (spin-polarised, light settings): from 2 s (7 atoms, 32 k-points) to 4 s (14 atoms, 16 k-points) on 4 vCPUs (AMD EPYC), summing to 8 s.", "PBE0 relaxation, 2 runs (spin-polarised, 5 steps): 2.5 min (7 atoms, 256 k-points) and 3.6 min (14 atoms, 128 k-points) on 16 vCPUs (AMD EPYC).", "r²SCAN single point with band energies (7 atoms, 1,372 k-points, bands at 118 k-points, spin-polarised): 26 s on 4 vCPUs (AMD EPYC).", "PBE0 single point with band energies, 3 runs (7 atoms, 256 k-points, spin-polarised): from 42 s (bands at 5 k-points) to 88 s (bands at 6 k-points) on 16 vCPUs (AMD EPYC), summing to 3.4 min.", "Together these used 4.0 vCPU-hours."]}}